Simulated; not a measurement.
{"title": "Diffusion of K through Al₃Sc, by Al vacancies", "series": ["Guests in Al₃Sc, on the Al site", "K in intermetallic compounds, on a host atom's site"], "method": "Plane-wave PAW DFT in our DFT code, in a neutral periodic cell of the ideal crystal, of fixed size, at 0 K, with no zero-point energy or spin–orbit coupling. The learned potential PET-OMat-S 1.0 proposed starting structures, and gives none of the values. r²SCAN relaxed them with quicker settings: a 2×2×2 k-mesh, a smearing of 0.2 eV, coarser grids, larger cores for a host's late metals, and plane waves that fade out around 390 eV. r²SCAN's energies are single points at those structures, on a 6×6×6 mesh (interpolated from a coarser one) with that cutoff at 390 eV and a search for lower electronic and magnetic states, and are extrapolated from a smearing of 0.1 eV to none. PBEsol, RPBE and optB86b-vdW gave single points on the coarse mesh, with spin only where r²SCAN has moments and with those structures stretched to each one's own lattice, and take r²SCAN's correction for the mesh.", "search": "The potential found 9 forms and tried 40 paths between them. r²SCAN then made 10 relaxations, screened the saddles that could matter by single points, and made 4 climbing-image elastic bands, from bent starts. No saddle's vibrations were calculated. The search allows one vacancy, within 5.3 Å of the guest, and at most one host atom on a wrong site, so it leaves out clusters of vacancies. This is diffusion through the perfect lattice, while in a real film grain boundaries are often much faster.", "definitions": "The migration barrier is the highest saddle of the lowest path found on which the guest can travel without end, over the defect's lowest form. The pair has to travel as a whole, so the vacancy must also get round the guest, or leave it and come back. A binding energy is positive where the two attract. The activation energies are the highest saddle over the lone guest on its site, with and without the cost of making the vacancy, and hold at low temperature while few guests are paired. But where a vacancy costs less than the binding energy, most guests on these sites are paired in equilibrium, so the one with equilibrium vacancies counts from the pair, and equals the migration barrier. Clusters aren't allowed for. A guest that prefers another sort of site has to pay that difference too. A removed host atom goes to a reservoir at either of two limits. Each is where the host meets that pure element (face-centred cubic Al; hexagonal close-packed Sc) or, if that comes first, where the other element's vacancies cost nothing. Each method has its own limits, which are named as in r²SCAN. These are outer bounds, which ignore antisites, the host's other compounds and any that the guest would form. A relaxation volume is by how much the defect would swell a free crystal, and directions are on the conventional cell's three axes.", "known_errors": "Against measurements, the main method's activation energies with equilibrium vacancies, taken at a pure element's chemical potential or midway between the two and not at these records' narrower limits, were 51% off on average (2.25 eV, and at worst 101% too high, for Mo in MoSi₂) for 10 cases in TiC, ZrC, NbC, NiAl, MoSi₂, TiSi₂, CoSi₂ and TiN, and 9 were too high. That misses our mark for the values. The other functionals erred alike. The cell's size and the search's limits explain a part. The rest, which wasn't tested, is probably that real samples are off stoichiometry, and diffuse by clusters of defects or along boundaries. So diffusion in a real film may be many decades faster. The barrier wasn't checked apart from the other terms. In tests, a final mesh 1.6 times as dense moved 9 barriers by 0.01 eV on average (0.4% of their size, and 0.03 eV at most), and 21 vacancies' formation energies by 0.03 eV on average (1.4% of their size, and 0.13 eV at most). Cells of twice the size moved 14 barriers by 0.09 eV on average (3.0% of their size, and 0.39 eV at most), and 12 vacancies' formation energies by 0.07 eV on average (2.3% of their size, and 0.29 eV at most). VASP in our DFT code's place moved 7 barriers by 0.01 eV on average (0.3% of their size, and 0.02 eV at most), and 4 vacancies' formation energies by 0.01 eV on average (0.3% of their size, and 0.02 eV at most). The search can miss a lower path or form. Of 53 routes that a test searched again, twice as hard and with other potentials, 4 ended with a saddle or a resting form over 0.1 eV lower, and 2 with one that much higher, by up to 23% of the barrier. Binding energies are less sure in proportion. The denser mesh moved 7 of them by 0.03 eV on average (9% of their size, and 0.06 eV at most), and the larger cells moved 10 by 0.04 eV (10%, and 0.14 eV at most).", "host": {"name": "Al₃Sc", "structure": "Cu₃Au type", "space_group": "Pm-3m (221)", "r²SCAN lattice constants, Å": [4.087, 4.087, 4.087], "r²SCAN bulk modulus, GPa": 94, "supercell": "108 sites, at least 12.26 Å from their images", "formation energy, eV per atom": {"r²SCAN": -0.49, "PBEsol": -0.47, "RPBE": -0.44, "optB86b-vdW": -0.48}, "r²SCAN mean Bader charges, e": {"Al": -0.42, "Sc": 1.25}, "r²SCAN chemical potentials, in eV from the pure elements'": {"Al-rich": {"Al": 0.0, "Sc": -1.97}, "Sc-rich": {"Al": -0.66, "Sc": 0.0}}}, "values": {"migration barrier, eV": {"r²SCAN": 1.92, "PBEsol": 1.73, "RPBE": 1.65, "optB86b-vdW": 1.64}, "vacancy's formation energy, eV": {"against pure Al": {"r²SCAN": 1.51, "PBEsol": 1.57, "RPBE": 1.35, "optB86b-vdW": 1.45}, "Al-rich": {"r²SCAN": 1.51, "PBEsol": 1.57, "RPBE": 1.35, "optB86b-vdW": 1.45}, "Sc-rich": {"r²SCAN": 0.86, "PBEsol": 0.94, "RPBE": 0.76, "optB86b-vdW": 0.81}}, "activation energy with equilibrium vacancies, eV": {"Al-rich": {"r²SCAN": 2.43, "PBEsol": 2.37, "RPBE": 2.12, "optB86b-vdW": 2.22}, "Sc-rich": {"r²SCAN": 1.92, "PBEsol": 1.74, "RPBE": 1.65, "optB86b-vdW": 1.64}}, "binding energy of the lowest pair, eV": {"r²SCAN": 1.01, "PBEsol": 0.93, "RPBE": 0.88, "optB86b-vdW": 0.88}, "activation energy at a fixed concentration of vacancies, eV": {"r²SCAN": 0.91, "PBEsol": 0.8, "RPBE": 0.78, "optB86b-vdW": 0.77}, "r²SCAN binding energy of a pair 5.01 Å apart, partly with the quicker settings, eV": -0.03, "the path's highest hop that moves the guest": {"in which": "an atom of Al moves 2.92 Å and the guest moves 1.46 Å", "its top over the lowest pair, eV": {"r²SCAN": 1.92, "PBEsol": 1.73, "RPBE": 1.65, "optB86b-vdW": 1.64}}, "directions": "That barrier is for travel in all three dimensions.", "agreement": "r²SCAN, PBEsol, RPBE and optB86b-vdW put the migration barrier from 1.64 to 1.92 eV, a spread of 15% of r²SCAN's value."}, "rates": {"about": "Each is log₁₀ of a rate in s⁻¹, as ν exp(−E/kT) with that functional's energy. ν is 5.4 THz, the frequency in a sine-shaped well of the limiting hop's r²SCAN height, length and mass. That leaves out the entropy and the number of equivalent hops, which can add two or more decades, and an error of 0.1 eV is 0.75 decades at 400 °C.", "one pair's passages over the highest saddle": {"100 °C": {"r²SCAN": -13.2, "PBEsol": -10.6, "RPBE": -9.6, "optB86b-vdW": -9.4}, "400 °C": {"r²SCAN": -1.7, "PBEsol": -0.2, "RPBE": 0.4, "optB86b-vdW": 0.4}, "800 °C": {"r²SCAN": 3.7, "PBEsol": 4.6, "RPBE": 5.0, "optB86b-vdW": 5.0}}}, "the lowest form, in r²SCAN": {"form": "The guest lies off the sites, 1.43 Å from the nearest. Empty sites: Al (1.4 Å from the guest), Al (1.5 Å from the guest).", "guest's nearest atoms' distances, Å": {"Sc": [2.74, 2.74], "Al": [2.82, 2.82, 3.23, 3.24, 3.24, 3.24]}, "guest's Bader charge, e": 0.52, "guest's Bader volume, Å³": 16.4, "guest's moment, μB": 0.0, "relaxation volume, Å³": 16.6, "atoms around the guest (x y z from it, Å)": "Sc 2.24 -1.12 -1.10; Sc -2.24 -1.12 -1.10; Al -2.35 1.09 1.11; Al 2.35 1.09 1.11; Al 0.00 -1.07 -3.04; Al 0.00 -3.06 -1.05; Al 0.00 3.07 1.04; Al 0.00 1.02 3.08"}, "the highest saddle, in r²SCAN": {"on a hop in which": "an atom of Al moves 2.92 Å and the guest moves 1.46 Å", "guest's nearest atoms' distances, Å": {"Sc": [2.93, 2.94, 3.08, 3.08], "Al": [2.98, 3.0, 3.04, 3.05, 3.05, 3.06, 3.06, 3.12]}, "guest's Bader charge, e": 0.47, "guest's Bader volume, Å³": 15.3, "guest's moment, μB": 0.0, "relaxation volume, Å³": 23.0, "atoms around the guest (x y z from it, Å)": "Sc -2.16 -1.99 -0.10; Sc 2.16 -1.98 -0.10; Al 0.00 -1.03 2.79; Al 0.00 -2.05 -2.18; Al 0.00 2.26 2.03; Al -2.26 0.13 2.04; Al 2.27 0.13 2.04; Al -2.15 0.13 -2.18; Al 2.15 0.13 -2.18; Sc -2.11 2.24 -0.08; Sc 2.12 2.24 -0.08; Al 0.00 2.25 -2.16"}, "path": {"about": "Energies here are r²SCAN's with the quicker settings, over form A, which is the lowest with the final ones. These hops can be repeated without end, and each round advances the guest by 2.89 Å along [1 0 -1] on average.", "forms": {"A": {"energy, eV": 0.0, "form": "The guest lies off the sites, 1.43 Å from the nearest. Empty sites: Al (1.4 Å from the guest), Al (1.5 Å from the guest)."}, "B": {"energy, eV": 1.04, "form": "The guest is on a site of Al, 0.01 Å from its centre. Empty site: Al (4.1 Å from the guest)."}, "C": {"energy, eV": 1.11, "form": "The guest is on a site of Al, 0.01 Å from its centre. Empty site: Al (4.1 Å from the guest)."}}, "hops": [{"from": "A", "to": "B", "in which": "an atom of Al moves 2.92 Å and the guest moves 1.46 Å", "top, eV": 1.9}, {"from": "B", "to": "A", "in which": "an atom of Al moves 2.92 Å and the guest moves 1.46 Å", "top, eV": 1.9}, {"from": "A", "to": "C", "in which": "an atom of Al moves 2.78 Å and the guest moves 1.44 Å", "top, eV": 1.49}, {"from": "C", "to": "A", "in which": "an atom of Al moves 2.78 Å and the guest moves 1.44 Å", "top, eV": 1.49}]}, "run_times": ["r²SCAN relaxation of the perfect supercell, in our DFT code (108 atoms): 33 s on 16 vCPUs (AMD EPYC).", "r²SCAN single points at the full cutoff, on the fine mesh with a search for lower electronic states, and on the coarse mesh, in our DFT code, 2 runs (107 to 108 atoms): 407 to 453 s each on 16 vCPUs (AMD EPYC).", "single points in PBEsol, RPBE, optB86b-vdW, in our DFT code, 2 runs (107 to 108 atoms): 71 to 81 s each on 8 vCPUs (AMD EPYC).", "relaxations of a reference crystal or molecule in each functional, in our DFT code, 8 runs (1 to 4 atoms): 5 to 22 s each on 8 vCPUs (AMD EPYC, Intel Xeon).", "a search for forms and paths with the learned potential PET-OMat-S 1.0, which only proposes structures (107 atoms): 311 s on 8 vCPUs (AMD EPYC).", "a stretch of the search for the lowest path, which is many r²SCAN relaxations and elastic bands, in our DFT code (107 atoms): 95 s on one H100.", "r²SCAN single points at the full cutoff, on the fine mesh with a search for lower electronic states, and on the coarse mesh, in our DFT code, 5 runs (107 to 108 atoms): 22 to 24 s each on one H100.", "single points in PBEsol, RPBE, optB86b-vdW, in our DFT code, 2 runs (107 to 108 atoms): 12 to 25 s each on one H100.", "a search for single sites' forms with the learned potential PET-OMat-S 1.0, which only proposes structures, 2 runs (107 to 108 atoms): 38 to 114 s each on 4 vCPUs (AMD EPYC, Intel Xeon).", "r²SCAN relaxations of one site, in our DFT code, 2 runs (107 to 108 atoms): 41 to 89 s each on 8 vCPUs (AMD EPYC, AMD EPYC 9755)."]}